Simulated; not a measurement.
{"formula": "NbMnSi", "space_group": "Pnma", "property": "magnetocrystalline anisotropy and orbital moments", "method": {"name": "r²SCAN with spin–orbit coupling, in the projected form, by second variation, summed by tetrahedra, without the spins' canting", "program": "dft", "known_error": "On 20 ferromagnetic metals in our tests, given their measured structures and orders, it had the measured easy direction for 16 and the anisotropy constant within a factor of two for 10, but another order can reverse its sign. r²SCAN has no unique form for spins that can tilt. On 60 random magnets with small cells, in the DFT code but with smearing, older PAW data and coarser k-meshes, the spin–orbit part in its multicollinear form, which we trust less, differed from the projected form's by a median of 21%, and had the other sign for 6."}, "notes": ["The anisotropy is for 0 K, and includes the dipolar energy. We haven't tested the orbital moments against measurements.", "The remaining notes are on the crystal's structure and ground state.", "r²SCAN can give a metal moments that are too large, or that the real one lacks, and can choose the wrong order."], "caution": "Some of these results are doubtful; see the notes after them.", "values": {"anisotropy_constant_MJ_per_m3": 0.014, "anisotropy_energy_meV_per_magnetic_atom": 0.0036, "easy_axis": "b", "hard_axis": "c", "direction_is_clear_of_the_k_point_error": false, "spin_magnetisation_T": 0.59, "orbital_moments_μB": {"spins along b": {"Nb": -0.012, "Mn": 0.033}, "spins along a": {"Nb": -0.01, "Mn": 0.032}}}, "structure": {"cell": {"a": 6.351, "b": 3.545, "c": 7.521}, "sites": [["Nb", "4c", 0.0356, 0.25, 0.1737], ["Mn", "4c", 0.137, 0.25, 0.5619], ["Si", "4c", 0.2629, 0.25, 0.8703]], "relaxed_in": "r²SCAN", "starting_structure": "a calculated one from the Open Quantum Materials Database"}, "ground_state": {"method": "r²SCAN", "program": "dft", "energy_above_hull_meV_per_atom": 0, "magnetic_order": "ferromagnetic"}, "notes_on_the_results": {"notes": ["Spin–orbit coupling is added to the collinear state by second variation. In r²SCAN the spin moments within atomic spheres are Nb −0.20, Mn 2.39, Si −0.05 μB.", "The easiest direction comes out as b. Spins along a cost 0.0036 meV per magnetic atom more, and along c, the hardest, 0.0878. The barrier between the first two is K = 0.0137 MJ/m³, to within about 0.0263 from the k-points and how they are summed. K is too near its error, so which direction is easier isn't settled.", "In meV per magnetic atom, the energy along a less that along b is made of −0.0057 from spin–orbit coupling in second variation with smearing, −0.0033 from removing the smearing and +0.0126 from the dipolar fields between the atoms (without a sample's shape). Half the change in each element's spin–orbit energy is Nb +0.0194, Mn −0.0239, Si −0.0009. That splits what two elements cause together equally between them, and would add up to the first part if second order were exact. The shares leave out what removing the smearing adds, so they are at best a rough guide to which element causes the anisotropy.", "Orbital moments are means over a site's atoms, projected on orthogonalised (Löwdin) atomic orbitals, in second variation, and positive where parallel to the atom's spin.", "The anisotropy field 2|K|/M would be 0.059 T and the hardness 0.22, but no field, magnetic hardness or energy product is given as a value, since K's sign isn't settled.", "The elements' parts nearly cancel, so second variation may be far off a self-consistent result.", "The dipolar part is summed over the spin density of the run without spin–orbit coupling. It leaves out each atom's field on itself, taking an atom to be all the points that lie nearest to it. With touching spheres as the atoms, it would be +0.0125 meV per magnetic atom, in place of +0.0126.", "In its projected form, r²SCAN sees the spin density only along the direction that is being tested, so a tilt of the spins away from that direction has no exchange field. Symmetry lets the spins cant when they lie along some of these directions. The projected form leaves out the energy of that canting, which can exceed the whole anisotropy, and reverse its sign.", "The finest k-mesh has 1,728 points. The directions' energies are summed on it by tetrahedra, which have no smearing but converge more slowly with the k-mesh. The density, the spin and orbital moments and the elements' shares have a Gaussian smearing of 0.1 eV. The PAW data and the cutoff, of 528 eV, are the defaults of the DFT code."]}, "run_times": {"this_property": ["r²SCAN single point (12 atoms, 216 k-points, spin-polarised): 70 s on 4 vCPUs (Intel Xeon).", "NumPy and SciPy, dipolar sum over the spin density: 12 s on 4 vCPUs (Intel Xeon).", "r²SCAN single point with force-theorem magnetic anisotropy, continued from the converged state (12 atoms, 216 k-points, 1,728-point k-mesh for the non-self-consistent bands, spin-polarised): 10 min on 4 vCPUs (Intel Xeon).", "Together these used 46 vCPU-minutes."]}}